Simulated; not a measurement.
{"formula": "SrY5In3", "space_group": "P6_3/mcm", "property": "relaxed structure and formation energy", "method": {"name": "r²SCAN", "program": "dft", "known_error": "On alloys and other crystals with few anions or none in our tests, it missed measured formation enthalpies by 0.05 eV per atom and volumes by 1.5% on average. Its competing phases and elements may have used any of our builds. Put on one zero, their energies agreed within 0.13 meV per atom in nine of ten, but about one magnetic run in fifty ended in another state."}, "notes": ["A learned potential took the relaxation's first steps, and DFT finished it. No distortion of lower symmetry was looked for, except any that an order of spins or orbitals brings, so the crystal may be unstable against one.", "The hull is built from a list of measured and predicted phases of these elements, in the same method. Most of those were relaxed by a learned potential and then loosely by DFT, which in a few left the potential's cell as it was.", "In our tests the cohesive energies of 22 transition metals missed by 0.4 eV per atom on average, and a compound carries its elements' errors in proportion.", "The states at the Fermi level are averaged over about 0.1 eV.", "A label such as Y1 counts that element's sites, in the structure's order.", "The formation energy is relative to fcc Sr (ferromagnetic in r²SCAN, unlike the real metal; the moments lower that metal by about 8 meV per Sr atom), hcp Y (ferromagnetic in r²SCAN, unlike the real metal; the moments lower that metal by about 40 meV per Y atom) and tetragonal In.", "Our list of phases has no other structure of this formula, so none was compared.", "r²SCAN can give a metal moments that are too large, or that the real one lacks, and can choose the wrong order."], "caution": "Some of these results are doubtful; see the notes after them.", "values": {"formation_energy_eV_per_atom": -0.454, "energy_above_hull_meV_per_atom": 40, "cohesive_energy_eV_per_atom": 3.74, "band_gap_eV": 0.0, "states_at_fermi_level_per_eV_per_atom": 0.44, "unenhanced_sommerfeld_coefficient_mJ_per_K2_per_mol_of_atoms": 1.03, "density_g_per_cm3": 5.49, "volume_Å3_per_atom": 29.45, "magnetic_order": "ferromagnetic", "kind_of_order_is_decided_in_this_method": false, "net_moment_μB_per_formula_unit": 1.75, "dimensions_of_bonding": 3, "is_polar": false, "nearest_neighbours_Å": {"Y–In": 3.08, "Sr–Sr": 3.45, "Y–Y": 3.45}, "neighbours": {"Sr": "2 Sr at 3.45 Å, 6 Y at 3.60 Å and 6 In at 3.62 Å", "Y1": "8 Y (2 at 3.45 and 6 at 3.57 Å) and 6 In at 3.56 Å", "Y2": "5 In (1 at 3.08, 2 at 3.17 and 2 at 3.45 Å), 4 Y at 3.57 Å and 2 Sr at 3.60 Å", "In": "9 Y at 3.08 to 3.56 Å and 2 Sr at 3.62 Å"}, "lowest_mixture_of_other_formulas": [{"formula": "Y3In2", "space_group": "I4/mcm", "share_of_atoms": 0.556, "formation_energy_eV_per_atom": -0.592, "structure_is_by_analogy": true}, {"formula": "Y2In", "space_group": "P6_3/mmc", "share_of_atoms": 0.333, "formation_energy_eV_per_atom": -0.495, "structure_is_from": "the Materials Project"}, {"formula": "Sr", "share_of_atoms": 0.111}], "energy_above_that_mixture_meV_per_atom": 40}, "structure": {"cell": {"a": 9.416, "c": 6.904}, "sites": [["Sr", "2b", 0, 0, 0], ["Y", "4d", "1/3", "2/3", 0], ["Y", "6g", 0.3352, 0, 0.25], ["In", "6g", 0.6623, 0, 0.25]], "relaxed_in": "r²SCAN", "before_relaxation": {"source": "a calculated one from the Alexandria database", "space_group": "P6_3/mcm", "cell": {"a": 9.444, "c": 6.888}, "sites": [["Sr", "2b", 0, 0, 0], ["Y", "4d", "1/3", "2/3", 0], ["Y", "6g", 0.3363, 0, 0.25], ["In", "6g", 0.6629, 0, 0.25]]}}, "notes_on_the_results": {"notes": ["The magnetic order is undecided, since the lowest states are too close to rank with confidence.", "A distortion to a lower symmetry shifts atoms by up to 0.06 Å, which is averaged out in the structure that is given."]}, "run_times": {"relaxation_and_ground_state": ["The learned potential PET-MAD, first guess at the structure, which DFT may not use (18 atoms): 11 s on 4 vCPUs (Intel Xeon).", "r²SCAN single point, 2 runs (18 atoms): 20 s (150 k-points, light settings) and 24 s (36 k-points, spin-polarised) on 4 vCPUs (AMD EPYC).", "r²SCAN single point, 20 runs (spin-polarised): from 15 s (18 atoms, 150 k-points, light settings) to 2.7 min (36 atoms, 144 k-points) on 16 vCPUs (AMD EPYC), summing to 21 min.", "r²SCAN relaxation, 4 runs (spin-polarised): from 49 s (18 atoms, 96 k-points, 5 steps) to 3.5 min (36 atoms, 144 k-points, 5 steps) on 16 vCPUs (AMD EPYC), summing to 7.7 min.", "r²SCAN single point, 2 runs (18 atoms, 150 k-points, spin-polarised, light settings): 69 to 81 s each on 16 vCPUs (AMD EPYC).", "r²SCAN single point with band energies (18 atoms, 189 k-points, bands at 68 k-points, spin-polarised): 67 s on 16 vCPUs (AMD EPYC).", "Together these used 8.7 vCPU-hours."]}}